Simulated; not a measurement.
{"formula": "NiIrCl6", "space_group": "P-31c", "property": "electric field gradients and quadrupole couplings", "method": {"name": "r²SCAN+U+rVV10 (U = 2.4 eV on Ni)", "program": "our DFT code", "known_error": "These runs use our DFT code's usual PAW data, as the ground state did."}, "notes": ["The gradients are for atoms at rest. Vzz is the tensor's principal value of largest size. A coupling is the size of eQVzz/h, for the isotope's tabulated quadrupole moment Q (Stone, IAEA, INDC(NDS)-0833, 2021).", "Spin–orbit coupling is left out, which can move the gradients at and beside Ir. In our tests it moved some heavy elements' by next to nothing, and Bi's in Bi₂Se₃ by over half.", "The gradients are those of the magnetic state, whose order, uneven filling of the orbitals or slight distortion can give a site a gradient or an asymmetry that the structure's symmetry forbids. Where it makes a site's atoms differ, the largest is given. An NQR line leaves out the hyperfine field of that order, which would split it.", "The gradient at Ir depends on how its open d shell is filled, which spin–orbit coupling, left out here, can change. In our tests on four salts of Fe with nearly degenerate d orbitals, the splittings were mostly 1.6 to 3 times too large.", "The remaining notes are on the crystal's structure and ground state.", "The magnetic orders were compared without spin–orbit coupling, which is strong on Ir, and can change which is lowest.", "r²SCAN+U+rVV10 can choose the wrong magnetic order, or give one to a crystal that really has none."], "caution": "Some of these results are doubtful; see the notes after them.", "structure": {"cell": {"a": 5.996, "c": 11.114}, "sites": [["Ni", "2a", 0, 0, 0.25], ["Ir", "2c", "1/3", "2/3", 0.25], ["Cl", "12i", 0.0202, 0.3421, 0.1313]], "relaxed_in": "r²SCAN+U+rVV10 (U = 2.4 eV on Ni)", "starting_structure": "a calculated one, made by putting other elements into a structure from the Materials Project or the Crystallography Open Database and relaxing it with the learned potential PET-OMat"}, "values": {"sites": {"Ni": {"Vzz_1e21_V_per_m2": 0.36, "asymmetry": 0.0, "isotope": "61Ni", "quadrupole_coupling_size_MHz": 1.39, "highest_NQR_line_MHz": 0.696}, "Ir": {"Vzz_1e21_V_per_m2": 3.14, "asymmetry": 0.0, "Vzz_axis": "along c", "isotope": "191Ir", "quadrupole_coupling_size_MHz": 62.0, "highest_NQR_line_MHz": 31.0}, "Cl": {"Vzz_1e21_V_per_m2": 17.4, "asymmetry": 0.79, "isotope": "35Cl", "quadrupole_coupling_size_MHz": 34.4, "highest_NQR_line_MHz": 18.9}}}, "ground_state": {"method": "r²SCAN+U+rVV10", "program": "our DFT code", "energy_above_hull_meV_per_atom": 0, "magnetic_order": "ferrimagnetic"}, "notes_on_the_results": {"notes": ["By Löwdin's projections in our DFT code, Ir's d orbitals hold 7.45 electrons, and dxy + dx²−y² − (dxz + dyz)/2 − dz² is +0.02, with z along the axis of Vzz. These counts move charge from anions to cations, so they compare only between sites with like neighbours, and to about 0.03 electron. A positive imbalance makes Vzz more positive, but uneven p orbitals, which aren't counted, often outweigh it.", "The gradient at Ir is less sure than the known error says.", "The gradient at Ni is less sure than the known error says. In our repeats of gradients over 0.3 × 10²¹ V/m² that passed our other checks, our DFT code's and VASP's sizes differed by over a quarter at 17 of 48 sites of Ni, against 4% of the sites of most other elements.", "At Ni and Cl, a coarser mesh of k-points may change the gradient by up to a quarter, or by 0.04 × 10²¹ V/m² where it is small.", "The remaining notes are on the crystal's structure and ground state.", "The Ir ions lie on a symmetry axis and, by a rough count from the net moment, may have their d level partly filled. Uniform strains that split it led to no clearly lower state, but no run started from a Jahn–Teller distortion that alternates from ion to ion. So r²SCAN+U+rVV10 could have missed a gap that needs such a distortion, or an order of the orbitals or charges.", "The electrons with a U may settle in several states, and this is the lowest that a search found in this cell.", "The crystal comes out as a metal with its U, which suits insulators: a U favours moments, and an order of charges or orbitals that would open a gap can be missed.", "We don't give the band gap with spin–orbit coupling, which is in doubt."]}, "run_times": {"this_property": ["Our DFT code, r²SCAN+U+rVV10 single point with electric field gradients (16 atoms, 600 k-points, spin-polarised): 45 s on 16 vCPUs (Intel Xeon).", "Our DFT code, r²SCAN+U+rVV10 single point with electric field gradients on a coarser k-mesh as a check (16 atoms, 324 k-points, spin-polarised): 3.4 min on 4 vCPUs (Intel Xeon).", "Our DFT code, r²SCAN+U+rVV10 single point (16 atoms, 320 k-points, spin-polarised): 61 s on 16 vCPUs (Intel Xeon).", "Together these used 42 vCPU-minutes."]}}